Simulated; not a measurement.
{"formula": "MgFe2AsO4", "space_group": "C2/c", "property": "electric field gradients and quadrupole couplings", "method": {"name": "r²SCAN+U (U = 2.5 eV on Fe)", "program": "dft", "known_error": "These runs use the DFT code's usual PAW data, as the ground state did."}, "notes": ["The gradients are for atoms at rest. Vzz is the tensor's principal value of largest size. A coupling is the size of eQVzz/h, for the isotope's tabulated quadrupole moment Q (Stone, IAEA, INDC(NDS)-0833, 2021). A site's number counts its element's sites in the structure's order.", "The gradients are those of the magnetic state, whose order, uneven filling of the orbitals or slight distortion can give a site a gradient or an asymmetry that the structure's symmetry forbids. Where it makes a site's atoms differ, the largest is given. An NQR line leaves out the hyperfine field of that order, which would split it.", "The remaining notes are on the crystal's structure and ground state.", "r²SCAN+U can choose the wrong magnetic order, or give one to a crystal that really has none."], "caution": "Some of these results are doubtful; see the notes after them.", "structure": {"cell": {"a": 8.174, "b": 8.754, "c": 6.127, "beta": 124.99}, "sites": [["Mg", "4c", 0.25, 0.25, 0], ["Fe", "4a", 0, 0, 0], ["Fe", "4d", 0.25, 0.25, 0.5], ["As", "4b", 0, 0.5, 0], ["O", "8f", 0.0179, 0.256, 0.5242], ["O", "8f", 0.2069, -0.0116, 0.3905]], "relaxed_in": "r²SCAN+U (U = 2.5 eV on Fe)", "starting_structure": "a calculated one from the Alexandria database"}, "values": {"sites": {"Mg": {"Vzz_1e21_V_per_m2": 2.57, "asymmetry": 0.1, "isotope": "25Mg", "quadrupole_coupling_size_MHz": 12.4, "highest_NQR_line_MHz": 3.7}, "Fe1": {"Vzz_1e21_V_per_m2": 10.3, "asymmetry": 0.53}, "Fe2": {"Vzz_1e21_V_per_m2": -7.78, "asymmetry": 0.69}, "As": {"Vzz_1e21_V_per_m2": -33.0, "asymmetry": 0.17, "Vzz_axis": "at 89° to its shortest bond (to O)", "isotope": "75As", "quadrupole_coupling_size_MHz": 248, "highest_NQR_line_MHz": 125}, "O1": {"Vzz_1e21_V_per_m2": -2.77, "asymmetry": 0.59, "isotope": "17O", "quadrupole_coupling_size_MHz": 1.71, "highest_NQR_line_MHz": 0.485}, "O2": {"Vzz_1e21_V_per_m2": 3.39, "asymmetry": 0.81, "isotope": "17O", "quadrupole_coupling_size_MHz": 2.1, "highest_NQR_line_MHz": 0.572}}}, "ground_state": {"method": "r²SCAN+U", "program": "dft", "energy_above_hull_meV_per_atom": 409, "magnetic_order": "antiferromagnetic", "kind_of_order_is_decided_in_this_method": false}, "notes_on_the_results": {"notes": ["By Löwdin's projections in the DFT code, As's p orbital along the axis of Vzz holds 1.14 electrons, and the two across it 0.65 each on average. These counts move charge from anions to cations, so they compare only between sites with like neighbours, and to about 0.03 electron. In our tests such counts followed large changes of a gradient, but not always those of about 10%.", "At Mg, Fe1, Fe2, O1 and O2, a coarser mesh of k-points may change the gradient by up to a quarter, or by 0.04 × 10²¹ V/m² where it is small.", "Where the asymmetry is near 1, Vzz's sign and axis say little.", "The remaining notes are on the crystal's structure and ground state.", "The electrons with a U may settle in several states, and this is the lowest that a search found in this cell.", "The crystal comes out as a metal with its U, which suits insulators: a U favours moments, and an order of charges or orbitals that would open a gap can be missed."]}, "run_times": {"this_property": ["r²SCAN+U single point with electric field gradients (16 atoms, 1,100 k-points, spin-polarised): 3.1 min on 16 vCPUs (Intel Xeon).", "r²SCAN+U single point with electric field gradients on a coarser k-mesh as a check (16 atoms, 480 k-points, spin-polarised): 2.4 min on 16 vCPUs (Intel Xeon).", "r²SCAN+U single point (16 atoms, 252 k-points, spin-polarised): 63 s on 16 vCPUs (AMD EPYC).", "Together these used 1.7 vCPU-hours."]}}